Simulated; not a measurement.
{"material": "amorphous Al₂Zr₂O₇ on 3C-SiC", "family": "amorphous insulators on silicon, germanium and other cubic channels", "design": {"channel": "3C-SiC", "host": "Al", "guest": "Zr", "share": 0.5, "nitrogen": 0}, "what": "one periodic stack of amorphous Al₂Zr₂O₇ and 3C-SiC(001), with two interfaces", "formula": "Al16Zr16C60O76Si70", "method": "A stack is periodic, with two abrupt interfaces on 3C-SiC(001), and has no native oxide, interlayer, hydrogen or fixed charge. Both of the channel's faces end in Si. The insulator has just enough extra anions to take the electrons of the faces' cut bonds. The insulator was melted and quenched between the faces by the learned potential PET-MAD, with every mass set to 25 u, under restraints that keep the channel whole, its back bonds free of anions, the anions apart and the film unpolarised. Then r²SCAN relaxed it for up to about eight steps at one k-point, with the channel's inner planes held, and lined up the two sides by the potentials at their atoms. The insulator's edges are medians over 6 cells of the glass alone, which PET-MAD quenched and r²SCAN relaxed. They are from PBE0 with 1/ε∞ of exact exchange, in one snapshot of PET-MAD's zero-point and 300 K vibrations. The channel's edges are HSE06's at r²SCAN's lattice, with the valence edge raised as spin–orbit coupling raises r²SCAN's. The code is our DFT code, but for the channel's lattice and spin–orbit shift and the glass's ε∞, which are VASP's.", "check_against_measurements": {"summary": "This method failed its check, against internal photoemission from one group on 12 channels and photoemission from seven groups on silicon. Between channels, a change in the insulator's conduction edge over the channel's valence edge was 0.68 eV off (root mean square), where 0.5 was allowed and predicting no change gives 0.70. A change of insulator was 0.69 eV off for electrons, against 0.64, and 0.87 for holes, against 0.92. Without silica, both were about twice as far off as predicting no change. Against internal photoemission, the conduction edges of insulators other than silica lay 0.5 eV too low on silicon, on average, and 0.5 eV too high on germanium. Barriers for holes were 0.7 eV too high on average, and Al₂O₃'s and HfO₂'s on silicon 0.9 to 2.3 eV too high. Nine of the alloy channels weren't compared, SiGe among them. The channel's gap, which the barrier for electrons subtracts, is unchecked, as are the density, the permittivity and the bonds.", "properties": {}}, "caveats": ["The potential feels no long-range field, and it sets where the ions near the interface end up, and so the interface's dipole. Melting eight pairs again in r²SCAN moved their mean barriers by up to 0.7 eV, and the standard errors leave that out.", "A stack has a gap if r²SCAN gives it over 0.3 eV at its one k-point. The others are averaged in, and the mean is unsound if they are the majority.", "By our own rule, a cell is partly crystallised if its cations' strongest Bragg peak is over half a perfect crystal's. Glassy ones have 0.15 to 0.4 of it, and some lie between.", "The hybrid's gaps of these glasses can miss those of real films by about 2 eV either way. Silica's is 9.9 eV against a measured 8.9 (Afanas'ev and Stesmans, 2000)."], "this_stack": {"electron_barrier_ev": 2.336, "hole_barrier_ev": 1.779, "r2scan_gap_at_one_k_point_ev": 2.574}, "mean_of_all_stacks": {"electron_barrier_ev": 2.325, "hole_barrier_ev": 1.788, "percent_with_a_gap": 100.0}, "partly_crystallised": false, "strongest_bragg_peak_of_the_cations": 0.411, "mean_atom_of_the_channel_faces": {"bonds_to_insulator_anions": 2.0, "bonds_to_insulator_cations": 0.0, "bonds_along_the_face": 0.0, "share_with_under_four_bonds": 0.0}, "largest_force_left_ev_angstrom": 0.108, "quench_ps": 13.8, "structure_from_learned_potential": {"lattice_angstrom": [[8.708, 4.354, 0.0], [-4.354, 8.708, 0.0], [0.0, 0.0, 29.882]], "sites_fractional": [["Si", 0.9645, 0.9933, 0.4406], ["Si", 0.3247, 0.1049, 0.4375], ["Si", 0.2235, 0.4048, 0.4466], ["Si", 0.517, 0.5055, 0.4321], ["Si", 0.3901, 0.7967, 0.4343], ["Si", 0.6758, 0.8928, 0.4306], ["Si", 0.6031, 0.2017, 0.4319], ["Si", 0.8819, 0.2979, 0.4346], ["Si", 0.8047, 0.6005, 0.4351], ["Si", 0.098, 0.6996, 0.4358], ["C", 0.2528, 0.2526, 0.4048], ["C", 0.351, 0.9512, 0.4002], ["C", 0.4513, 0.6522, 0.3987], ["C", 0.5554, 0.3522, 0.3974], ["C", 0.6435, 0.0479, 0.3972], ["C", 0.7465, 0.7474, 0.3988], ["C", 0.8473, 0.451, 0.399], ["C", 0.9444, 0.1455, 0.402], ["C", 0.0442, 0.8545, 0.4033], ["C", 0.1528, 0.5452, 0.404], ["Si", 0.1008, 0.1995, 0.3669], ["Si", 0.1967, 0.9031, 0.3652], ["Si", 0.2986, 0.5977, 0.3646], ["Si", 0.3988, 0.3019, 0.3644], ["Si", 0.4958, 0.9991, 0.362], ["Si", 0.5988, 0.6993, 0.3622], ["Si", 0.7021, 0.4012, 0.3621], ["Si", 0.7986, 0.098, 0.3631], ["Si", 0.8986, 0.8005, 0.3639], ["Si", 0.003, 0.4978, 0.3653], ["C", 0.15, 0.05, 0.3278], ["C", 0.45, 0.15, 0.3278], ["C", 0.35, 0.45, 0.3278], ["C", 0.65, 0.55, 0.3278], ["C", 0.55, 0.85, 0.3278], ["C", 0.85, 0.95, 0.3278], ["C", 0.75, 0.25, 0.3278], ["C", 0.05, 0.35, 0.3278], ["C", 0.95, 0.65, 0.3278], ["C", 0.25, 0.75, 0.3278], ["Si", 0.0, 0.0, 0.2914], ["Si", 0.3, 0.1, 0.2914], ["Si", 0.2, 0.4, 0.2914], ["Si", 0.5, 0.5, 0.2914], ["Si", 0.4, 0.8, 0.2914], ["Si", 0.7, 0.9, 0.2914], ["Si", 0.6, 0.2, 0.2914], ["Si", 0.9, 0.3, 0.2914], ["Si", 0.8, 0.6, 0.2914], ["Si", 0.1, 0.7, 0.2914], ["C", 0.25, 0.25, 0.255], ["C", 0.35, 0.95, 0.255], ["C", 0.45, 0.65, 0.255], ["C", 0.55, 0.35, 0.255], ["C", 0.65, 0.05, 0.255], ["C", 0.75, 0.75, 0.255], ["C", 0.85, 0.45, 0.255], ["C", 0.95, 0.15, 0.255], ["C", 0.05, 0.85, 0.255], ["C", 0.15, 0.55, 0.255], ["Si", 0.1, 0.2, 0.2186], ["Si", 0.2, 0.9, 0.2186], ["Si", 0.3, 0.6, 0.2186], ["Si", 0.4, 0.3, 0.2186], ["Si", 0.5, 1.0, 0.2186], ["Si", 0.6, 0.7, 0.2186], ["Si", 0.7, 0.4, 0.2186], ["Si", 0.8, 0.1, 0.2186], ["Si", 0.9, 0.8, 0.2186], ["Si", 1.0, 0.5, 0.2186], ["C", 0.15, 0.05, 0.1821], ["C", 0.45, 0.15, 0.1821], ["C", 0.35, 0.45, 0.1821], ["C", 0.65, 0.55, 0.1821], ["C", 0.55, 0.85, 0.1821], ["C", 0.85, 0.95, 0.1821], ["C", 0.75, 0.25, 0.1821], ["C", 0.05, 0.35, 0.1821], ["C", 0.95, 0.65, 0.1821], ["C", 0.25, 0.75, 0.1821], ["Si", 0.0, 0.0, 0.1457], ["Si", 0.3, 0.1, 0.1457], ["Si", 0.2, 0.4, 0.1457], ["Si", 0.5, 0.5, 0.1457], ["Si", 0.4, 0.8, 0.1457], ["Si", 0.7, 0.9, 0.1457], ["Si", 0.6, 0.2, 0.1457], ["Si", 0.9, 0.3, 0.1457], ["Si", 0.8, 0.6, 0.1457], ["Si", 0.1, 0.7, 0.1457], ["C", 0.25, 0.25, 0.1093], ["C", 0.35, 0.95, 0.1093], ["C", 0.45, 0.65, 0.1093], ["C", 0.55, 0.35, 0.1093], ["C", 0.65, 0.05, 0.1093], ["C", 0.75, 0.75, 0.1093], ["C", 0.85, 0.45, 0.1093], ["C", 0.95, 0.15, 0.1093], ["C", 0.05, 0.85, 0.1093], ["C", 0.15, 0.55, 0.1093], ["Si", 0.0958, 0.2012, 0.0706], ["Si", 0.2053, 0.9006, 0.0712], ["Si", 0.3014, 0.6006, 0.0733], ["Si", 0.3994, 0.301, 0.0739], ["Si", 0.4956, 0.9997, 0.0711], ["Si", 0.5965, 0.7025, 0.0725], ["Si", 0.7006, 0.4012, 0.0731], ["Si", 0.8022, 0.1035, 0.0716], ["Si", 0.8998, 0.8033, 0.074], ["Si", 0.9961, 0.5011, 0.0728], ["C", 0.1559, 0.0511, 0.033], ["C", 0.448, 0.1555, 0.0363], ["C", 0.3485, 0.4497, 0.0376], ["C", 0.6491, 0.5519, 0.0376], ["C", 0.5429, 0.8492, 0.0324], ["C", 0.8523, 0.9512, 0.036], ["C", 0.7498, 0.2548, 0.0342], ["C", 0.0375, 0.3537, 0.0329], ["C", 0.949, 0.6553, 0.0382], ["C", 0.2554, 0.7468, 0.0347], ["Si", 0.0092, 0.9779, 0.9994], ["Si", 0.2974, 0.1386, 0.9973], ["Si", 0.1918, 0.4154, 0.0022], ["Si", 0.504, 0.4863, 0.0023], ["Si", 0.402, 0.7687, 0.992], ["Si", 0.6986, 0.9065, 0.0006], ["Si", 0.5994, 0.1979, 0.0003], ["Si", 0.8746, 0.3323, 0.992], ["Si", 0.7944, 0.6218, 0.0031], ["Si", 0.1007, 0.6951, 0.0024], ["O", 0.585, 0.3747, 0.8584], ["O", 0.6684, 0.5427, 0.7848], ["Al", 0.4658, 0.2504, 0.833], ["O", 0.0157, 0.2314, 0.5549], ["O", 0.8077, 0.1101, 0.8696], ["O", 0.2353, 0.2814, 0.9733], ["Zr", 0.0282, 0.579, 0.8386], ["O", 0.3637, 0.0834, 0.9518], ["Zr", 0.5831, 0.7337, 0.5383], ["O", 0.7994, 0.8127, 0.5423], ["O", 0.9494, 0.5709, 0.7736], ["O", 0.8326, 0.0309, 0.741], ["O", 0.068, 0.2724, 0.64], ["Zr", 0.5321, 0.1218, 0.5689], ["O", 0.6405, 0.8856, 0.7022], ["O", 0.9957, 0.0183, 0.4937], ["O", 0.2273, 0.9156, 0.57], ["O", 0.7486, 0.7621, 0.9745], ["O", 0.3855, 0.4547, 0.4591], ["O", 0.9707, 0.8534, 0.7029], ["O", 0.8049, 0.9423, 0.4608], ["O", 0.6673, 0.6174, 0.7063], ["O", 0.8414, 0.4912, 0.9735], ["Zr", 0.3016, 0.9778, 0.9001], ["Al", 0.9057, 0.8217, 0.592], ["O", 0.7067, 0.1007, 0.5377], ["O", 0.3069, 0.4344, 0.6236], ["O", 0.8464, 0.289, 0.7889], ["O", 0.4159, 0.8416, 0.7463], ["O", 0.5643, 0.1255, 0.8085], ["Zr", 0.2275, 0.8225, 0.6277], ["O", 0.4107, 0.3892, 0.7965], ["O", 0.7, 0.3204, 0.7018], ["Al", 0.5303, 0.5088, 0.82], ["O", 0.0551, 0.8321, 0.9744], ["O", 0.5584, 0.1139, 0.6372], ["O", 0.2859, 0.8839, 0.8375], ["O", 0.0175, 0.2647, 0.8775], ["O", 0.4386, 0.8023, 0.6447], ["Al", 0.0997, 0.9136, 0.832], ["O", 0.952, 1.0, 0.5791], ["O", 0.9989, 0.0472, 0.8058], ["O", 0.2443, 0.9938, 0.6648], ["O", 0.1132, 0.4865, 0.5697], ["Zr", 0.2117, 0.2153, 0.6873], ["O", 0.3949, 0.1596, 0.7131], ["Zr", 0.062, 0.6721, 0.7256], ["Zr", 0.1582, 0.08, 0.5399], ["Zr", 0.6059, 0.7435, 0.763], ["O", 0.842, 0.4594, 0.5339], ["O", 0.9481, 0.5295, 0.6885], ["O", 0.9782, 0.0817, 0.9604], ["O", 0.3219, 0.1962, 0.8643], ["O", 0.0798, 0.1449, 0.7332], ["O", 0.9984, 0.3445, 0.4675], ["Al", 0.011, 0.3962, 0.5275], ["O", 0.1471, 0.5555, 0.9743], ["O", 0.8404, 0.0958, 0.6543], ["O", 0.6498, 0.0519, 0.9745], ["O", 0.3504, 0.8281, 0.9437], ["Al", 0.932, 0.183, 0.6075], ["O", 0.7809, 0.3029, 0.6096], ["O", 0.1333, 0.8551, 0.7696], ["O", 0.6554, 0.5611, 0.4615], ["O", 0.9493, 0.6523, 0.4605], ["O", 0.5481, 0.3447, 0.5599], ["Al", 0.3093, 0.7719, 0.7904], ["O", 0.1979, 0.3937, 0.5011], ["Al", 0.1827, 0.3185, 0.8627], ["O", 0.4606, 0.6738, 0.8109], ["O", 0.551, 0.3443, 0.9741], ["Al", 0.2558, 0.4352, 0.7702], ["Al", 0.8135, 0.9442, 0.6863], ["O", 0.2323, 0.0554, 0.4773], ["Zr", 0.625, 0.7113, 0.6499], ["O", 0.0464, 0.7258, 0.6089], ["Al", 0.0119, 0.9771, 0.7466], ["Zr", 0.4459, 0.9791, 0.6927], ["Zr", 0.7957, 0.4549, 0.7377], ["Al", 0.9624, 0.1111, 0.9039], ["O", 0.5185, 0.9047, 0.5587], ["O", 0.7865, 0.8288, 0.6363], ["O", 0.1927, 0.4946, 0.8681], ["Zr", 0.7918, 0.3322, 0.8789], ["O", 0.0135, 0.7696, 0.8488], ["O", 0.1038, 0.0018, 0.8869], ["O", 0.2174, 0.6127, 0.7761], ["O", 0.4616, 0.6197, 0.9727], ["O", 0.2106, 0.3991, 0.7149], ["Al", 0.7116, 0.4247, 0.5708], ["Zr", 0.3385, 0.4245, 0.558], ["O", 0.5402, 0.8387, 0.4624], ["O", 0.6535, 0.6007, 0.5923], ["Zr", 0.752, 0.0581, 0.8045], ["O", 0.3292, 0.1941, 0.5567], ["O", 0.4232, 0.6106, 0.5394], ["Zr", 0.1089, 0.4953, 0.6357], ["O", 0.4712, 0.1542, 0.4614], ["O", 0.197, 0.658, 0.6745], ["O", 0.8594, 0.5114, 0.868], ["O", 0.1414, 0.3313, 0.802], ["Al", 0.7031, 0.2159, 0.6559], ["O", 0.8345, 0.2714, 0.9416], ["Al", 0.8399, 0.9879, 0.5272], ["O", 0.7153, 0.857, 0.801], ["O", 0.7395, 0.2478, 0.459], ["O", 0.2466, 0.7497, 0.4602], ["Al", 0.0127, 0.22, 0.785]]}, "structure_after_r2scan": {"lattice_angstrom": [[8.708, 4.354, 0.0], [-4.354, 8.708, 0.0], [0.0, 0.0, 29.882]], "sites_fractional": [["Si", 0.9687, 0.9891, 0.4405], ["Si", 0.3295, 0.1022, 0.4377], ["Si", 0.2251, 0.395, 0.4477], ["Si", 0.5159, 0.5063, 0.4331], ["Si", 0.3922, 0.7968, 0.4346], ["Si", 0.6776, 0.8926, 0.4317], ["Si", 0.6075, 0.2026, 0.4329], ["Si", 0.8872, 0.2983, 0.4357], ["Si", 0.8063, 0.6015, 0.4355], ["Si", 0.1006, 0.6977, 0.4361], ["C", 0.2554, 0.2493, 0.405], ["C", 0.3537, 0.9501, 0.4], ["C", 0.4528, 0.6521, 0.3992], ["C", 0.557, 0.353, 0.3987], ["C", 0.6461, 0.0482, 0.3981], ["C", 0.7472, 0.7474, 0.3992], ["C", 0.8483, 0.4504, 0.4], ["C", 0.9467, 0.1446, 0.403], ["C", 0.0462, 0.8524, 0.4031], ["C", 0.1543, 0.5423, 0.4048], ["Si", 0.1022, 0.1987, 0.3671], ["Si", 0.1985, 0.9027, 0.3651], ["Si", 0.2993, 0.5971, 0.3652], ["Si", 0.4004, 0.3017, 0.3649], ["Si", 0.4982, 0.9995, 0.3623], ["Si", 0.5995, 0.6995, 0.3625], ["Si", 0.7028, 0.4014, 0.3626], ["Si", 0.8001, 0.098, 0.3636], ["Si", 0.8993, 0.8003, 0.364], ["Si", 0.0038, 0.4977, 0.3657], ["C", 0.15, 0.05, 0.3278], ["C", 0.45, 0.15, 0.3278], ["C", 0.35, 0.45, 0.3278], ["C", 0.65, 0.55, 0.3278], ["C", 0.55, 0.85, 0.3278], ["C", 0.85, 0.95, 0.3278], ["C", 0.75, 0.25, 0.3278], ["C", 0.05, 0.35, 0.3278], ["C", 0.95, 0.65, 0.3278], ["C", 0.25, 0.75, 0.3278], ["Si", 0.0, 0.0, 0.2914], ["Si", 0.3, 0.1, 0.2914], ["Si", 0.2, 0.4, 0.2914], ["Si", 0.5, 0.5, 0.2914], ["Si", 0.4, 0.8, 0.2914], ["Si", 0.7, 0.9, 0.2914], ["Si", 0.6, 0.2, 0.2914], ["Si", 0.9, 0.3, 0.2914], ["Si", 0.8, 0.6, 0.2914], ["Si", 0.1, 0.7, 0.2914], ["C", 0.25, 0.25, 0.255], ["C", 0.35, 0.95, 0.255], ["C", 0.45, 0.65, 0.255], ["C", 0.55, 0.35, 0.255], ["C", 0.65, 0.05, 0.255], ["C", 0.75, 0.75, 0.255], ["C", 0.85, 0.45, 0.255], ["C", 0.95, 0.15, 0.255], ["C", 0.05, 0.85, 0.255], ["C", 0.15, 0.55, 0.255], ["Si", 0.1, 0.2, 0.2186], ["Si", 0.2, 0.9, 0.2186], ["Si", 0.3, 0.6, 0.2186], ["Si", 0.4, 0.3, 0.2186], ["Si", 0.5, 1.0, 0.2186], ["Si", 0.6, 0.7, 0.2186], ["Si", 0.7, 0.4, 0.2186], ["Si", 0.8, 0.1, 0.2186], ["Si", 0.9, 0.8, 0.2186], ["Si", 1.0, 0.5, 0.2186], ["C", 0.15, 0.05, 0.1821], ["C", 0.45, 0.15, 0.1821], ["C", 0.35, 0.45, 0.1821], ["C", 0.65, 0.55, 0.1821], ["C", 0.55, 0.85, 0.1821], ["C", 0.85, 0.95, 0.1821], ["C", 0.75, 0.25, 0.1821], ["C", 0.05, 0.35, 0.1821], ["C", 0.95, 0.65, 0.1821], ["C", 0.25, 0.75, 0.1821], ["Si", 0.0, 0.0, 0.1457], ["Si", 0.3, 0.1, 0.1457], ["Si", 0.2, 0.4, 0.1457], ["Si", 0.5, 0.5, 0.1457], ["Si", 0.4, 0.8, 0.1457], ["Si", 0.7, 0.9, 0.1457], ["Si", 0.6, 0.2, 0.1457], ["Si", 0.9, 0.3, 0.1457], ["Si", 0.8, 0.6, 0.1457], ["Si", 0.1, 0.7, 0.1457], ["C", 0.25, 0.25, 0.1093], ["C", 0.35, 0.95, 0.1093], ["C", 0.45, 0.65, 0.1093], ["C", 0.55, 0.35, 0.1093], ["C", 0.65, 0.05, 0.1093], ["C", 0.75, 0.75, 0.1093], ["C", 0.85, 0.45, 0.1093], ["C", 0.95, 0.15, 0.1093], ["C", 0.05, 0.85, 0.1093], ["C", 0.15, 0.55, 0.1093], ["Si", 0.0958, 0.2007, 0.0708], ["Si", 0.2048, 0.9005, 0.0712], ["Si", 0.3021, 0.6003, 0.0734], ["Si", 0.3991, 0.2996, 0.0739], ["Si", 0.4958, 0.9991, 0.0714], ["Si", 0.5972, 0.7014, 0.0729], ["Si", 0.7008, 0.4008, 0.0735], ["Si", 0.8027, 0.103, 0.0717], ["Si", 0.9002, 0.8036, 0.0739], ["Si", 0.996, 0.501, 0.0731], ["C", 0.1535, 0.0507, 0.0335], ["C", 0.4465, 0.1529, 0.0363], ["C", 0.3486, 0.4487, 0.0386], ["C", 0.6497, 0.5508, 0.0386], ["C", 0.5447, 0.8482, 0.0337], ["C", 0.8533, 0.9519, 0.0358], ["C", 0.7498, 0.2539, 0.0353], ["C", 0.0377, 0.353, 0.034], ["C", 0.9492, 0.6549, 0.0391], ["C", 0.2569, 0.747, 0.0351], ["Si", 0.01, 0.9765, 0.9986], ["Si", 0.2937, 0.1348, 0.998], ["Si", 0.1926, 0.4139, 0.0035], ["Si", 0.5044, 0.484, 0.0039], ["Si", 0.4081, 0.767, 0.9939], ["Si", 0.6989, 0.9054, 0.0017], ["Si", 0.5993, 0.1974, 0.0015], ["Si", 0.8761, 0.3329, 0.9944], ["Si", 0.7946, 0.6208, 0.0043], ["Si", 0.1018, 0.6931, 0.0036], ["O", 0.6234, 0.3525, 0.8576], ["O", 0.7114, 0.5216, 0.7848], ["Al", 0.5058, 0.2292, 0.8313], ["O", 0.0341, 0.2084, 0.5563], ["O", 0.8475, 0.0897, 0.8676], ["O", 0.2362, 0.2801, 0.9752], ["Zr", 0.0638, 0.5552, 0.8377], ["O", 0.3475, 0.076, 0.9516], ["Zr", 0.6034, 0.6994, 0.5381], ["O", 0.8195, 0.7872, 0.5426], ["O", 0.9876, 0.5458, 0.772], ["O", 0.8754, 0.0011, 0.7394], ["O", 0.0808, 0.2505, 0.6421], ["Zr", 0.5502, 0.09, 0.5704], ["O", 0.6731, 0.8623, 0.7021], ["O", 0.0079, 0.0018, 0.4935], ["O", 0.2475, 0.8876, 0.5681], ["O", 0.7477, 0.7608, 0.976], ["O", 0.3834, 0.4603, 0.4607], ["O", 0.0103, 0.826, 0.7006], ["O", 0.8088, 0.9374, 0.4623], ["O", 0.6988, 0.5929, 0.7056], ["O", 0.8433, 0.4903, 0.9755], ["Zr", 0.3428, 0.9659, 0.8974], ["Al", 0.932, 0.7936, 0.5907], ["O", 0.7265, 0.0776, 0.5408], ["O", 0.3192, 0.3759, 0.6267], ["O", 0.8913, 0.2624, 0.7831], ["O", 0.4529, 0.8171, 0.7466], ["O", 0.6066, 0.1031, 0.8088], ["Zr", 0.2569, 0.7975, 0.626], ["O", 0.4513, 0.3668, 0.795], ["O", 0.7243, 0.2922, 0.7034], ["Al", 0.5719, 0.4855, 0.8188], ["O", 0.057, 0.8284, 0.9758], ["O", 0.5815, 0.0861, 0.6381], ["O", 0.3229, 0.8578, 0.8364], ["O", 0.055, 0.2439, 0.8817], ["O", 0.4645, 0.7743, 0.6466], ["Al", 0.1393, 0.8881, 0.8293], ["O", 0.9755, 0.9732, 0.5787], ["O", 0.0431, 0.0259, 0.8033], ["O", 0.2767, 0.972, 0.662], ["O", 0.1392, 0.4628, 0.5695], ["Zr", 0.2548, 0.2034, 0.6807], ["O", 0.4252, 0.1344, 0.713], ["Zr", 0.1013, 0.6461, 0.7254], ["Zr", 0.1732, 0.0544, 0.5401], ["Zr", 0.6451, 0.722, 0.7624], ["O", 0.8633, 0.4363, 0.5373], ["O", 0.9775, 0.5051, 0.6876], ["O", 0.9846, 0.0686, 0.9562], ["O", 0.362, 0.1777, 0.8637], ["O", 0.1262, 0.1194, 0.7292], ["O", 0.0098, 0.346, 0.4673], ["Al", 0.0306, 0.3725, 0.5285], ["O", 0.1476, 0.5536, 0.9761], ["O", 0.8623, 0.0683, 0.654], ["O", 0.6479, 0.0505, 0.976], ["O", 0.3762, 0.8263, 0.9442], ["Al", 0.9517, 0.1596, 0.6086], ["O", 0.801, 0.2789, 0.6117], ["O", 0.1719, 0.8279, 0.7675], ["O", 0.6561, 0.5636, 0.4639], ["O", 0.951, 0.6523, 0.4609], ["O", 0.5661, 0.3146, 0.5627], ["Al", 0.349, 0.7447, 0.7901], ["O", 0.2159, 0.3526, 0.502], ["Al", 0.2176, 0.2963, 0.8634], ["O", 0.5011, 0.6499, 0.8104], ["O", 0.5511, 0.343, 0.976], ["Al", 0.2933, 0.409, 0.7702], ["Al", 0.8479, 0.9149, 0.6855], ["O", 0.2453, 0.0439, 0.4782], ["Zr", 0.6532, 0.6866, 0.6497], ["O", 0.0727, 0.6987, 0.6087], ["Al", 0.0565, 0.9535, 0.7427], ["Zr", 0.4746, 0.9533, 0.6927], ["Zr", 0.8304, 0.4284, 0.7362], ["Al", 0.0037, 0.0802, 0.8996], ["O", 0.5436, 0.8701, 0.5615], ["O", 0.8184, 0.7993, 0.6365], ["O", 0.2268, 0.4726, 0.8683], ["Zr", 0.8281, 0.3089, 0.8808], ["O", 0.0491, 0.7463, 0.8466], ["O", 0.1434, 0.9751, 0.8846], ["O", 0.2556, 0.587, 0.7762], ["O", 0.4625, 0.6167, 0.9749], ["O", 0.2396, 0.3743, 0.716], ["Al", 0.7301, 0.396, 0.5722], ["Zr", 0.3553, 0.3879, 0.5595], ["O", 0.5416, 0.8381, 0.4631], ["O", 0.6771, 0.5723, 0.593], ["Zr", 0.7951, 0.0382, 0.8019], ["O", 0.3475, 0.1619, 0.5601], ["O", 0.4431, 0.5779, 0.5458], ["Zr", 0.1252, 0.4713, 0.6354], ["O", 0.4748, 0.1552, 0.4621], ["O", 0.2284, 0.6263, 0.672], ["O", 0.8986, 0.4866, 0.8684], ["O", 0.1798, 0.3052, 0.8027], ["Al", 0.7256, 0.1886, 0.6572], ["O", 0.8399, 0.2693, 0.9448], ["Al", 0.8557, 0.9634, 0.5273], ["O", 0.7523, 0.8377, 0.8007], ["O", 0.7444, 0.2481, 0.4605], ["O", 0.2487, 0.7484, 0.4608], ["Al", 0.0583, 0.1957, 0.7791]]}, "definitions": "The barrier for holes is the channel's valence edge less the insulator's, and that for electrons is the insulator's conduction edge less the channel's. By our own rule, the glass's valence edge passes over one filled level for every 20 anions, which in oxides usually puts it 0.2 to 0.7 eV under the highest, and with nitrogen can put it further. Its conduction edge passes over up to as many empty levels that are spread over fewer than ten atoms.", "run_times": ["r²SCAN and HSE06 on the channel's crystal in our DFT code (8 atoms): 9 s on 16 vCPUs (AMD EPYC).", "melt, quench and vibrations of the glass with PET-MAD, 6 runs (110 atoms): 1,083 to 4,447 s each on 4 vCPUs (AMD EPYC, Intel Xeon).", "r²SCAN relaxation of the glass in our DFT code, 6 runs (110 atoms): 102 to 348 s each on 16 vCPUs (AMD EPYC, Intel Xeon).", "levels of the glass in our DFT code, once with HSE06 and twice with dielectric-dependent PBE0, 6 runs (110 atoms): 188 to 1,112 s each on 16 vCPUs (AMD EPYC, Intel Xeon).", "melt and quench of the insulator on the channel with PET-MAD, 10 runs (238 atoms): 722 to 1,669 s each on 16 vCPUs (AMD EPYC, Intel Xeon).", "r²SCAN relaxation of the stack in our DFT code, 10 runs (238 atoms): 78 to 240 s each on 16 vCPUs (AMD EPYC, Intel Xeon)."]}